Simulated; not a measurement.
{"formula": "Zr4FeRh", "space_group": "I422", "property": "optical response and colour of a metal", "method": {"name": "r²SCAN", "program": "dft", "known_error": "In our tests on 21 metals, its reflectance near 633 nm missed the measured one by 4 percentage points in the median, but by 19 to 28 in copper, TiN and AuAl₂, and in an earlier test by 38 in VN."}, "notes": ["The spectrum is that of independent particles, without local fields or spin–orbit coupling. The free electrons' damping isn't calculated, but taken as 0.1 eV. The transitions between bands are smeared by 0.1 eV, and their lifetimes, which would smooth peaks and dips, are left out.", "A reflectance is a flat surface's at normal incidence, and the colour is that of its mirror reflection in daylight. They and ε are means over polarisations. The film is free-standing and has that mean ε, and the sunlight is AM1.5G. The sphere is far smaller than the wavelength, and a value for a range is a mean over photon energy.", "These are the figures of the magnetic order that is given, and can change much with that order. The plasma energy and colour can be far off if the moments are false.", "The lowest plasmon is taken as the first energy at which ε₁ rises through zero with an ε₂ under 2, or under 5 if that zero is sharp. The strongest peak of energy loss can lie far higher. Over 8 eV ε₁ often grazes zero, so the plasmon can be many eV wide, and another zero could have counted. Its energy hasn't been tested against measurement.", "The remaining notes are on the crystal's structure and ground state.", "r²SCAN puts the magnetic metals Cr, Fe and Co too low in energy beside many of their compounds, so one that has been made can seem unstable, most of all where that element is among its competing phases.", "r²SCAN can give a metal moments that are too large, or that the real one lacks, and can choose the wrong order."], "caution": "The crystal's structure or ground state is in some doubt; see the notes after the results.", "values": {"unscreened_plasma_energy_of_free_electrons_eV": 2.93, "polarisation_of_plasmon_and_onset": "none, as they are those of the mean ε", "lowest_plasmon_eV": 15.79, "interband_onset_eV": null, "reflectance_percent": {"450 nm": 53, "550 nm": 58, "633 nm": 61, "650 nm": 62}, "permittivity_at_633_nm": {"ε1": -6.1, "ε2": 22}, "interband_ε2": {"0.5 eV": 114, "0.75 eV": 78, "1 eV": 54, "1.25 eV": 42, "1.5 eV": 33, "2 eV": 21, "3 eV": 16, "5 eV": 9.5}, "plasmonic_quality_−ε1/ε2_at_633_nm": 0.28, "colour_CIELAB": {"L*": 81, "a*": 1, "b*": 5, "C*": 5}, "sunlight_absorbed_by_an_opaque_piece_percent": 36, "daylight_through_a_10_nm_film_percent": 22, "width_of_hyperbolic_range_eV": 0.0, "absorption_of_a_small_sphere_in_water_um2_per_um3": {"400 to 700 nm": 15, "700 to 1350 nm": 3.8}, "mean_interband_ε2_from_800_to_2500_nm": 60}, "structure": {"cell": {"a": 6.618, "c": 5.348}, "sites": [["Zr", "8j", 0.1628, 0.6628, 0.25], ["Fe", "2a", 0, 0, 0], ["Rh", "2b", 0, 0, 0.5]], "relaxed_in": "r²SCAN", "starting_structure": "a calculated one, made by putting other elements into a structure from the Materials Project or the Crystallography Open Database and relaxing it with the learned potential PET-OMat"}, "ground_state": {"method": "r²SCAN", "program": "dft", "energy_above_hull_meV_per_atom": 62, "magnetic_order": "ferromagnetic"}, "notes_on_the_results": {"notes": ["The free electrons' plasma energy is 2.93 eV (2.9 across c and 3.0 along c). With the transitions between bands, the lowest plasmon lies at 15.79 eV, where the mean ε₁ rises through zero and ε₂, with the free electrons' part, is 0.86.", "The mean ε₂ of the transitions between bands is already over 1 at 0.3 eV, the lowest energy that is looked at, so no onset is given. A clear window, in which it stays under 1 just above the plasmon, is looked for only where the plasmon lies under 5 eV.", "At 633 nm, depending on the polarisation, it reflects 60% across c and 63% along c, a contrast of 3 points.", "The absorption of a small sphere of it in water has no strong, clear peak between 0.5 and 5 eV, but rises to 57 μm² per μm³ by 5 eV. The sphere's plasmon needs ε₁ near −3.5 and a small ε₂.", "From 0.40 eV to 0.72 eV, ε₁ is negative for one polarisation and positive for another. But to count as hyperbolic it has to be larger in size than ε₂ in both, and no such range is 0.05 eV wide. Within that stretch it comes nearest at 0.52 eV, where ε is −25 + 127i across c and 11 + 94i along c.", "The remaining notes are on the crystal's structure and ground state.", "Another structure of this formula, one from Alexandria in space group P4/mcc, lies 9 meV per atom below the crystal."]}, "run_times": {"this_property": ["r²SCAN single point with independent-particle optics (6 atoms, 9×9×9 k-mesh, 107 bands, k·p interpolation between the k-points, spin-polarised): 2.1 min on 4 vCPUs (AMD EPYC)."]}}